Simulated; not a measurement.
{"material": "amorphous SiO₂/largely crystalline HfO₂ with an oxide layer of Tm, at 3.6×10¹⁴ cations/cm²", "family": "thinner and thicker dipole layers between amorphous silica and largely crystalline hafnia", "design": {"dopant": "Tm", "codopant": null, "share": 50, "cations": 4}, "added_cations_1e14_per_cm2": {"Tm": 3.63}, "method": "Learned potentials made this structure. NEP89 quenched the two films, and PET-MAD relaxed them, and then, with every mass set to 25 u, melted the middle of the stack at 5000 K, held it at 3200 K for 4.5 ps, cooled it to 1400 K in 9 ps and then to 100 K, and relaxed it. r²SCAN in our DFT code at 500 eV (PAW, Γ point, dipole correction) then relaxed it for up to 12 steps, towards 0.12 eV/Å. Atoms tagged 0 stayed where the potentials put them, and those tagged 2 moved as one body. The undoped stacks' and crystalline oxides' values were calculated beforehand in our DFT code, with the same PAW files. A threshold shift is the vacuum step of a blank, which is the same stack with a layer of HfO₂, less this stack's. The learned potential is poor for open 4f shells, so it melted Lu in place of Tm, and only the DFT relaxation tells the two apart. There Tm is trivalent, with its 4f electrons held in the core, so their levels are left out of the gap. The blank's layer has as many cations as this one. What HSE06 adds to the blank is taken from a blank with eight. No cell was tested for whether bonds still join the silica to the hafnia.", "check_against_measurements": "At this dose the method failed its check. With La, Al and Y, mean shifts from the blank were 0.165 V off, where predicting no shift gives 0.166, though the three came out in the measured order. From the stack with no layer, which wasn't the check's zero, they were 0.05 V off. The measured values were interpolated or scaled from other doses, and the other elements and quantities are unchecked at this one. No measured shift was compared for Tm.", "limits": "There is no silicon channel, gate metal or fixed charge, and the layer was put at the interface by hand. The potentials have no explicit long-range electrostatics. PET-MAD's energies favour large dipoles more than r²SCAN's do, so it probably exaggerates differences between layers. The slab's free faces can set its gap. The melt's height is fixed by an assumed volume for each oxide, which the added thickness mostly repeats.", "note": "This is one small glass. Its step scatters from glass to glass by 0.6 to 1.2 V, depending on the layer, so only the mean of many is a prediction. A state's shares are as our DFT code divides it among the atoms, and another division would give other shares.", "caution": "Some of these results are doubtful; see the notes after them.", "zero_of_the_shifts": "The blank only adds HfO₂ to HfO₂, which should shift nothing, yet its vacuum step lies 0.21 ± 0.05 V from that of the stack with no layer, for an unknown cause. So the zero of these shifts is unsure by about that much, and those from the blank were mostly more negative than the measured ones. This layer's mean shift is negative from the blank and positive from the stack with no layer, so the calculation doesn't show which way it moves a threshold.", "threshold_shift_of_all_cells_V": {"mean": -0.012, "standard_error": 0.068, "cells": 128, "mean_from_the_stack_with_no_layer": 0.201}, "r2SCAN": {"vacuum_step_hafnia_less_silica_eV": -2.084, "slab_gap_eV": 3.364, "highest_filled_state_shares": {"O": 0.95, "Si": 0.03, "Hf": 0.0, "Tm": 0.01}, "lowest_empty_state_shares": {"O": 0.38, "Si": 0.0, "Hf": 0.61, "Tm": 0.0}, "threshold_shift_V": 1.391, "largest_force_left_eV_per_angstrom": 0.574, "dopants": {"Tm": {"effective_coordination_number": 5.56, "oxygen_bond_angstrom": 2.245, "share_of_its_oxygens_on_Si": 0.4, "share_of_its_oxygens_on_Hf": 0.75}}, "Si_O_Si_bridges": 41, "oxygens_on_one_Si": 14, "O_O_bonds": 0}, "structure_from_the_learned_potentials": {"cell_angstrom": [10.5, 10.5, 28.0], "elements": "O Si O O Si O O O O O O O Si Si O O Si Si O O Si O O O O O O Si Si O Si Si O Si Si Si O Si O O O Si Si O O O O O Si Si O O Si Si O O O O O O Si O O O O Si O O O O Si O O O O Hf O O Hf O O O O O O O Hf O O O O O O Hf O O O O Hf O O O Hf Hf O O Hf Hf O O O O O O O O Hf O Hf O Hf Hf O Hf O Hf O Hf O Hf Hf O Hf O O Hf O Hf Hf O O Hf O Hf O O O O O Tm Tm Tm Tm O", "tags": "1110101000100111000001001001111110110001010111110001001000010100101100101222221122111122212121221122121111222111111212221222212121112121222112111111111111", "positions_angstrom": [[2.676, 5.617, 10.132], [1.276, 0.484, 14.579], [8.71, 3.2, 11.841], [10.174, 3.996, 5.301], [5.392, 1.413, 11.614], [6.128, 1.006, 5.778], [5.433, 1.587, 10.032], [4.032, 7.667, 8.402], [0.287, 7.834, 7.616], [8.171, 8.088, 7.966], [3.961, 1.374, 12.249], [9.475, 1.37, 5.692], [5.433, 10.312, 6.673], [3.415, 4.271, 9.634], [9.636, 9.207, 9.946], [8.881, 10.377, 12.09], [9.619, 8.668, 8.366], [2.504, 10.096, 6.934], [2.319, 4.42, 5.679], [2.261, 8.677, 6.132], [0.765, 8.012, 6.072], [7.147, 6.983, 10.094], [1.303, 0.606, 6.561], [10.314, 9.224, 5.461], [8.346, 6.766, 12.713], [5.412, 8.695, 6.355], [7.575, 3.194, 5.602], [1.76, 6.629, 10.997], [5.144, 9.219, 12.013], [5.021, 4.38, 10.1], [7.128, 6.828, 11.681], [9.234, 0.209, 10.533], [10.233, 3.962, 9.81], [4.936, 7.294, 7.098], [5.377, 4.276, 11.661], [10.133, 3.01, 11.098], [6.409, 2.52, 7.905], [6.594, 1.3, 8.966], [6.242, 6.45, 7.545], [10.324, 1.434, 10.636], [8.523, 5.543, 8.524], [8.824, 10.308, 13.685], [10.264, 0.127, 6.345], [7.962, 0.909, 9.744], [2.764, 3.03, 10.41], [2.132, 9.654, 15.12], [6.443, 5.385, 12.117], [6.072, 7.922, 12.192], [9.132, 2.937, 6.009], [0.816, 5.0, 5.933], [6.099, 10.469, 8.156], [2.171, 8.073, 10.384], [6.217, 2.586, 6.28], [9.75, 4.507, 8.398], [0.181, 6.43, 10.967], [9.269, 3.171, 7.613], [0.504, 5.069, 7.531], [4.152, 6.164, 6.221], [0.719, 6.55, 5.368], [4.421, 9.24, 10.546], [3.755, 4.588, 6.452], [2.067, 6.482, 12.645], [2.544, 9.824, 8.526], [3.454, 4.271, 8.015], [10.366, 10.103, 14.32], [7.463, 6.754, 8.538], [6.121, 0.044, 12.07], [4.193, 9.208, 13.315], [3.888, 0.28, 6.532], [4.923, 3.544, 5.953], [3.315, 8.708, 9.459], [9.679, 10.195, 7.808], [10.45, 3.52, 16.766], [2.641, 2.4, 20.679], [10.415, 2.391, 20.874], [4.045, 7.641, 21.17], [2.673, 0.642, 22.63], [7.925, 0.643, 22.631], [7.822, 3.114, 13.618], [2.788, 4.712, 17.417], [10.409, 5.888, 20.878], [7.919, 4.142, 22.645], [3.062, 3.337, 14.476], [6.416, 4.09, 14.539], [6.169, 4.16, 18.809], [8.987, 4.609, 14.316], [9.292, 4.138, 21.17], [2.669, 4.14, 22.64], [0.234, 0.636, 22.689], [0.691, 3.641, 12.186], [2.632, 5.885, 20.682], [5.295, 9.467, 16.463], [7.882, 5.886, 20.684], [9.936, 5.441, 16.05], [7.892, 2.402, 20.684], [10.415, 9.386, 20.871], [9.354, 9.446, 16.554], [3.802, 7.804, 18.897], [1.382, 2.39, 22.262], [7.922, 7.639, 22.635], [4.006, 4.426, 12.478], [5.48, 7.646, 22.699], [7.498, 5.872, 18.618], [9.501, 2.517, 18.154], [6.119, 2.828, 12.138], [1.201, 4.946, 14.962], [4.045, 4.142, 21.169], [6.634, 2.394, 22.266], [5.161, 9.39, 20.878], [5.102, 0.739, 18.975], [1.576, 1.207, 13.221], [7.716, 1.991, 17.474], [0.884, 8.81, 17.946], [4.937, 6.83, 14.775], [7.368, 9.758, 18.146], [0.23, 7.639, 22.694], [4.037, 8.596, 15.16], [5.485, 0.642, 22.692], [9.297, 7.637, 21.167], [5.478, 4.142, 22.698], [9.472, 9.262, 18.513], [4.051, 0.644, 21.166], [2.67, 7.639, 22.637], [6.629, 5.891, 22.27], [5.166, 2.395, 20.877], [6.428, 2.271, 19.023], [5.158, 5.894, 20.883], [2.409, 6.595, 17.982], [2.639, 9.389, 20.681], [2.576, 2.757, 12.44], [0.608, 8.478, 15.998], [9.662, 0.738, 19.064], [1.381, 9.386, 22.262], [8.0, 5.862, 16.617], [7.891, 9.389, 20.682], [1.926, 3.433, 16.061], [0.227, 4.138, 22.696], [9.302, 0.638, 21.164], [6.632, 9.391, 22.264], [0.505, 6.409, 17.384], [1.309, 1.482, 15.86], [1.378, 5.886, 22.266], [6.284, 7.328, 18.556], [5.493, 9.141, 18.513], [9.028, 4.156, 19.052], [8.279, 1.271, 14.368], [7.789, 9.291, 14.366], [2.634, 7.379, 16.113], [8.998, 7.426, 19.086], [3.252, 5.543, 14.135], [10.346, 5.815, 12.934], [7.421, 10.388, 16.136], [7.014, 6.051, 14.605], [10.201, 7.08, 14.862]]}, "structure_after_r2SCAN": {"cell_angstrom": [10.5, 10.5, 28.0], "elements": "O Si O O Si O O O O O O O Si Si O O Si Si O O Si O O O O O O Si Si O Si Si O Si Si Si O Si O O O Si Si O O O O O Si Si O O Si Si O O O O O O Si O O O O Si O O O O Si O O O O Hf O O Hf O O O O O O O Hf O O O O O O Hf O O O O Hf O O O Hf Hf O O Hf Hf O O O O O O O O Hf O Hf O Hf Hf O Hf O Hf O Hf O Hf Hf O Hf O O Hf O Hf Hf O O Hf O Hf O O O O O Tm Tm Tm Tm O", "tags": "1110101000100111000001001001111110110001010111110001001000010100101100101222221122111122212121221122121111222111111212221222212121112121222112111111111111", "positions_angstrom": [[2.534, 5.591, 10.148], [1.028, 0.333, 14.331], [8.541, 3.173, 11.792], [10.174, 3.996, 5.301], [5.263, 1.396, 11.568], [6.128, 1.006, 5.778], [5.402, 1.577, 10.001], [4.032, 7.667, 8.402], [0.287, 7.834, 7.616], [8.171, 8.088, 7.966], [3.819, 1.324, 12.168], [9.475, 1.37, 5.692], [5.433, 10.312, 6.673], [3.308, 4.277, 9.62], [9.631, 9.203, 9.946], [8.671, 10.364, 12.012], [9.619, 8.668, 8.366], [2.504, 10.096, 6.934], [2.319, 4.42, 5.679], [2.261, 8.677, 6.132], [0.765, 8.012, 6.072], [7.076, 6.937, 10.083], [1.303, 0.606, 6.561], [10.314, 9.224, 5.461], [8.225, 6.704, 12.689], [5.412, 8.695, 6.355], [7.575, 3.194, 5.602], [1.674, 6.625, 11.049], [5.052, 9.214, 11.982], [4.884, 4.402, 10.144], [7.011, 6.802, 11.663], [9.186, 0.193, 10.506], [10.174, 3.96, 9.828], [4.936, 7.294, 7.098], [5.188, 4.271, 11.706], [9.983, 2.993, 11.09], [6.409, 2.52, 7.905], [6.594, 1.3, 8.966], [6.242, 6.45, 7.545], [10.255, 1.426, 10.659], [8.523, 5.543, 8.524], [8.471, 10.276, 13.585], [10.264, 0.127, 6.345], [7.959, 0.919, 9.704], [2.633, 3.011, 10.342], [1.782, 9.434, 14.822], [6.253, 5.398, 12.156], [5.985, 7.924, 12.155], [9.132, 2.937, 6.009], [0.816, 5.0, 5.933], [6.099, 10.469, 8.156], [2.167, 8.047, 10.427], [6.217, 2.586, 6.28], [9.75, 4.507, 8.398], [0.093, 6.444, 11.024], [9.269, 3.171, 7.613], [0.504, 5.069, 7.531], [4.152, 6.164, 6.221], [0.719, 6.55, 5.368], [4.392, 9.267, 10.5], [3.755, 4.588, 6.452], [1.946, 6.43, 12.711], [2.544, 9.824, 8.526], [3.454, 4.271, 8.015], [10.034, 10.065, 14.174], [7.463, 6.754, 8.538], [6.001, 0.058, 12.095], [4.044, 9.163, 13.233], [3.888, 0.28, 6.532], [4.923, 3.544, 5.953], [3.281, 8.688, 9.452], [9.679, 10.195, 7.808], [10.008, 3.144, 16.635], [1.934, 2.123, 20.477], [9.708, 2.115, 20.672], [3.338, 7.365, 20.967], [1.966, 0.366, 22.428], [7.218, 0.367, 22.428], [7.583, 3.056, 13.557], [2.606, 4.42, 17.175], [9.702, 5.612, 20.676], [7.212, 3.866, 22.443], [2.711, 3.152, 14.4], [6.16, 4.007, 14.483], [5.521, 3.913, 18.608], [8.728, 4.515, 14.268], [8.585, 3.862, 20.967], [1.962, 3.864, 22.438], [-0.473, 0.36, 22.487], [0.523, 3.607, 12.207], [1.926, 5.609, 20.48], [4.729, 9.327, 16.32], [7.175, 5.61, 20.482], [9.601, 5.189, 16.125], [7.185, 2.126, 20.482], [9.709, 9.11, 20.668], [8.892, 9.554, 16.384], [3.256, 7.565, 18.798], [0.676, 2.114, 22.059], [7.215, 7.363, 22.432], [3.813, 4.328, 12.517], [4.774, 7.37, 22.497], [6.87, 5.609, 18.401], [8.912, 2.226, 17.964], [5.95, 2.823, 12.112], [0.829, 4.764, 14.947], [3.338, 3.866, 20.967], [5.927, 2.118, 22.064], [4.455, 9.114, 20.675], [4.5, 0.475, 18.776], [1.353, 1.054, 12.991], [7.105, 1.715, 17.283], [0.271, 8.367, 17.694], [4.666, 6.701, 14.68], [6.821, 9.434, 17.925], [-0.476, 7.363, 22.492], [3.632, 8.392, 14.967], [4.778, 0.366, 22.49], [8.59, 7.361, 20.964], [4.771, 3.866, 22.496], [8.89, 8.988, 18.309], [3.344, 0.368, 20.963], [1.963, 7.363, 22.434], [5.922, 5.615, 22.067], [4.459, 2.118, 20.674], [5.784, 2.039, 18.811], [4.451, 5.618, 20.681], [2.026, 6.263, 17.751], [1.932, 9.113, 20.479], [2.393, 2.661, 12.332], [0.092, 8.554, 15.739], [9.031, 0.454, 18.89], [0.675, 9.11, 22.059], [7.638, 5.621, 16.528], [7.184, 9.113, 20.48], [1.546, 3.186, 15.952], [-0.479, 3.862, 22.493], [8.595, 0.362, 20.962], [5.925, 9.115, 22.061], [0.152, 5.679, 17.704], [1.075, 1.215, 15.68], [0.671, 5.61, 22.063], [5.65, 7.028, 18.121], [4.926, 8.876, 18.326], [8.357, 3.841, 18.845], [7.928, 1.197, 14.302], [7.459, 9.212, 14.219], [2.25, 7.1, 15.928], [8.337, 7.168, 18.875], [2.983, 5.356, 14.25], [10.193, 5.696, 12.958], [6.857, 10.268, 15.97], [6.758, 5.975, 14.507], [9.849, 6.924, 15.022]]}, "notes_on_the_results": {"known_limit": "Where our DFT code holds a lanthanide's 4f shell in the core, it uses pslibrary's PAW files with an added f projector. That projector was set by agreement with VASP, so a repeat in VASP isn't wholly independent. "}, "run_times": ["melt and quench of 2 cells with the learned potential PET-MAD, 64 runs (154 atoms): 1,906 to 5,126 s each on 4 vCPUs (AMD EPYC, Intel Xeon).", "r²SCAN relaxation in our DFT code, 128 runs (154 atoms): 114 to 823 s each on 16 vCPUs (AMD EPYC, Intel Xeon).", "HSE06 single point in our DFT code, 4 runs (154 atoms): 477 to 564 s each on 16 vCPUs (AMD EPYC)."]}